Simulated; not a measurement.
{"formula": "BaCaZn2Ge2", "space_group": "P-3m1", "property": "electric field gradients and quadrupole couplings", "method": {"name": "r²SCAN", "program": "dft", "known_error": "In our tests on 74 crystals, 83 quadrupole couplings of various elements lay typically 10% from the measured ones, and within 25% four times in five, though small ones can be far off."}, "notes": ["The gradients are for atoms at rest. Vzz is the tensor's principal value of largest size. A coupling is the size of eQVzz/h, for the isotope's tabulated quadrupole moment Q (Stone, IAEA, INDC(NDS)-0833, 2021)."], "caution": "Some of these results are doubtful; see the notes after them.", "structure": {"cell": {"a": 4.349, "c": 8.929}, "sites": [["Ba", "1a", 0, 0, 0], ["Ca", "1b", 0, 0, 0.5], ["Zn", "2d", "1/3", "2/3", 0.2829], ["Ge", "2d", "1/3", "2/3", 0.728]], "relaxed_in": "r²SCAN", "starting_structure": "a calculated one from the Open Quantum Materials Database"}, "values": {"sites": {"Ba": {"Vzz_1e21_V_per_m2": -5.94, "asymmetry": 0.0, "isotope": "137Ba", "quadrupole_coupling_size_MHz": 33.9, "highest_NQR_line_MHz": 16.9}, "Ca": {"Vzz_1e21_V_per_m2": 0.08, "asymmetry": 0.0, "isotope": "43Ca", "quadrupole_coupling_size_MHz": 0.075, "highest_NQR_line_MHz": 0.016}, "Zn": {"Vzz_1e21_V_per_m2": 10.8, "asymmetry": 0.0, "Vzz_axis": "along c", "isotope": "67Zn", "quadrupole_coupling_size_MHz": 31.9, "highest_NQR_line_MHz": 9.57}, "Ge": {"Vzz_1e21_V_per_m2": -2.66, "asymmetry": 0.0, "isotope": "73Ge", "quadrupole_coupling_size_MHz": 12.6, "highest_NQR_line_MHz": 2.1}}}, "ground_state": {"method": "r²SCAN", "program": "dft", "energy_above_hull_meV_per_atom": 0, "magnetic_order": "none"}, "notes_on_the_results": {"notes": ["At Ba, Ca and Ge, a coarser mesh of k-points may change the gradient by up to a quarter, or by 0.04 × 10²¹ V/m² where it is small."]}, "run_times": {"this_property": ["r²SCAN single point with electric field gradients (6 atoms, 3,087 k-points): 18 s on 16 vCPUs (AMD EPYC).", "r²SCAN single point with electric field gradients (6 atoms, 1,575 k-points): 20 s on 4 vCPUs (AMD EPYC).", "Together these used 6.1 vCPU-minutes."]}}